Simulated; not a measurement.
{"material": "HfO2 with Si on 6.25% of the cation sites, with the dopants in quasi-random arrangement 2, stress-free", "wanted": "its permittivity, stiffness and piezoelectric constants", "series": ["HfO2 with 2 Si on cation sites, in a cell of 32 formula units, stress-free: the dopants' arrangement changes", "HfO2 with 2 X on cation sites, in a cell of 32 formula units, with the dopants in quasi-random arrangement 2, stress-free: the element X changes", "HfO2 with n Si on cation sites, in a cell of 32 formula units, with the dopants in quasi-random arrangement 2, stress-free: the number n changes"], "method": "Plane-wave PAW DFT in our DFT code, at 0 K, in a neutral periodic cell of 32 formula units, Hf30Si2O64, with a smooth cutoff centred at 570 eV (510 in HSE06). Structures were searched with the learned potential PET-MAD, and relaxed on the forces of r²SCAN+rVV10. The cations are in one fixed quasi-random arrangement. The search for the tetragonal phase leans against forms in which Hf and Zr lose their eighth bond, so such a form can lie lower. The cell's edges are relaxed and its angles held, but for the monoclinic one. Values in r²SCAN, PBEsol, LDA and HSE06 are each relaxed again in that functional, on its own lattice. Gaps are between the last filled and the first empty level on four k-points that include Γ, after a search for lower electronic states. Optical permittivities and Born charges are by perturbation theory, on k-points that our DFT code refines. The ions' harmonic response, the stiffness and the Berry phases are by finite differences on the k-point (¼, ¼, ¼), and in HSE06 on those four points.", "definitions": "Permittivities are relative and at fixed strain, stiffnesses are at fixed field, and piezoelectric constants are the proper ones. All are those of one domain, with no part from moving walls, hopping defects or a change of phase. Axes 1, 2 and 3 are x, y and z, which lie along or near each cell's a, b and c. In the polar phase a is the long axis, and c points along the polarisation as counted from the fluorite structure. The tetragonal phase has a cell like the fluorite's, and its fourfold axis is that of its largest shift, which is usually a. d33f is along c, with the plane across it clamped. A mean is a third of the trace. The effective polar frequency is that at which one vibration with all the Born charges' strength would give the ions' part of the permittivity. The shifts are means along axis 3, for a field or a strain along it, and linearity is tested only there. Coordinations are Hoppe's effective ones.", "known_errors": ["Mean errors of r²SCAN+rVV10 against measurements at room temperature, with marks that were set beforehand: monoclinic and polar fluorites' static permittivity, 17% on 4 values (mark 25%); bulk yttria-stabilised zirconia's static permittivity, 21% on 4 values (mark 20%) and 44% on 1 change with doping, which misses; doped tetragonal and cubic films' static permittivity, 41% on 6 values (mark 25%), which misses; yttria-stabilised zirconia's optical permittivity, 9% on 1 value (mark 10%).", "For HfO2 and its alloys alone, the sizes were off by these amounts: static permittivity −31 to +145% (8 values).", "For ZrO2 and its alloys alone, the sizes were off by these amounts: static permittivity −11 to +27% (6 values); optical permittivity +9% (1 value).", "Laboratories differ by up to about half on these permittivities. Stiffnesses, piezoelectric constants, strained films and uncompensated vacancies weren't checked against measurements.", "Against denser k-meshes, in one or two doped cells, the semilocal permittivities, stiffnesses and e33 moved by 0.2% at most, and the shears' e by under 2%, but the one k-point splits tetragonal HfO2's two equal principal values by up to 6%.", "In 16 polar cells VASP, along our DFT code's patterns of shifts, differed on average by 2.9% in the ions' part of ε33, 3.7% in e33 and 0.6% in C33.", "In 3 doped hafnias, the standard deviation between two or three quasi-random arrangements was 0 to 2% in the monoclinic phase's mean static permittivity, 1 to 5% in the polar one's, 18 to 39% in the tetragonal one's and 7 to 43% in e33.", "In 5 doped zirconias, the standard deviation between two or three quasi-random arrangements was 0 to 1% in the monoclinic phase's mean static permittivity, 1 to 10% in the polar one's, 2 to 7% in the tetragonal one's and 3 to 32% in e33."], "doubts": ["Some of these results are doubtful; see the notes after them."], "phases": {"polar orthorhombic (Pca2₁)": {"mean_static_permittivity": {"r²SCAN+rVV10": 22.4, "r²SCAN": 23.4, "PBEsol": 23.7, "LDA": 22.5, "HSE06": 22.3}, "static_permittivity_11_22_33": {"r²SCAN+rVV10": [18.6, 23.8, 24.8], "r²SCAN": [19.2, 24.9, 26.2], "PBEsol": [19.7, 25.7, 25.8], "LDA": [18.7, 24.3, 24.4], "HSE06": [18.4, 23.7, 24.7]}, "mean_optical_permittivity": {"r²SCAN+rVV10": 4.66, "r²SCAN": 4.63, "PBEsol": 5.06, "LDA": 5.08, "HSE06": 4.35}, "e33_C_per_m2": {"r²SCAN+rVV10": -1.72, "r²SCAN": -1.92, "PBEsol": -1.64, "LDA": -1.7, "HSE06": -1.7}, "e31_C_per_m2": {"r²SCAN+rVV10": -2.56, "r²SCAN": -3.05, "PBEsol": -2.48, "LDA": -2.23, "HSE06": -2.68}, "e32_C_per_m2": {"r²SCAN+rVV10": -1.81, "r²SCAN": -2.02, "PBEsol": -1.75, "LDA": -1.87, "HSE06": -1.6}, "e15_C_per_m2": {"r²SCAN+rVV10": -0.55, "r²SCAN": -0.82, "PBEsol": -0.51, "LDA": -0.36, "HSE06": -0.61}, "e24_C_per_m2": {"r²SCAN+rVV10": 0.55, "r²SCAN": 0.55, "PBEsol": 0.59, "LDA": 0.6, "HSE06": 0.45}, "d33_pm_per_V": {"r²SCAN+rVV10": -2.4, "r²SCAN": -6.8, "PBEsol": -2.3, "LDA": -2.2, "HSE06": -2.9}, "d31_pm_per_V": {"r²SCAN+rVV10": -6.7, "r²SCAN": -16.5, "PBEsol": -6.7, "LDA": -4.8, "HSE06": -7.9}, "d32_pm_per_V": {"r²SCAN+rVV10": -2.1, "r²SCAN": -9.7, "PBEsol": -2.1, "LDA": -2.7, "HSE06": -1.1}, "d15_pm_per_V": {"r²SCAN+rVV10": -9.6, "r²SCAN": -78.9, "PBEsol": -9.2, "LDA": -5.0, "HSE06": -17.4}, "d24_pm_per_V": {"r²SCAN+rVV10": 5.3, "r²SCAN": 5.5, "PBEsol": 6.3, "LDA": 6.2, "HSE06": 4.7}, "d33f_pm_per_V": {"r²SCAN+rVV10": -4.51, "r²SCAN": -8.61, "PBEsol": -4.48, "LDA": -4.38, "HSE06": -4.7}, "C11_C22_C33_GPa": {"r²SCAN+rVV10": [332, 392, 391], "r²SCAN": [289, 371, 372], "PBEsol": [321, 375, 374], "LDA": [363, 391, 394], "HSE06": [298, 390, 377]}, "C23_C13_C12_GPa": {"r²SCAN+rVV10": [130, 92, 129], "r²SCAN": [114, 65, 106], "PBEsol": [127, 94, 128], "LDA": [136, 115, 142], "HSE06": [125, 70, 123]}, "C44_C55_C66_GPa": {"r²SCAN+rVV10": [94, 63, 119], "r²SCAN": [93, 19, 115], "PBEsol": [86, 61, 113], "LDA": [90, 78, 126], "HSE06": [96, 37, 115]}, "Hill_bulk_and_shear_moduli_GPa": {"r²SCAN+rVV10": [198, 101], "r²SCAN": [144, 68], "PBEsol": [194, 96], "LDA": [213, 106], "HSE06": [185, 89]}, "gap_eV": {"r²SCAN+rVV10": 4.59, "r²SCAN": 4.62, "PBEsol": 4.03, "LDA": 4.0, "HSE06": 5.78}, "lattice_constants_A": {"r²SCAN+rVV10": [5.231, 4.995, 5.031], "r²SCAN": [5.255, 5.008, 5.048], "PBEsol": [5.228, 4.996, 5.03], "LDA": [5.176, 4.956, 4.985], "HSE06": [5.257, 5.01, 5.053]}, "what_explains_them_in_r²SCAN+rVV10": {"volume_per_cation_site_A3": 32.87, "density_g_per_cm3": 10.16, "by_element": {"Si": {"coordination": 5.3, "bond_A": 1.791, "bader_charge_e": 3.29, "mean_born_charge_e": 4.31, "shift_against_O_pm_per_MV_per_cm": 0.17, "shift_against_O_pm_per_percent_of_strain": -0.45}, "Hf": {"coordination": 6.6, "bond_A": 2.122, "bader_charge_e": 2.73, "mean_born_charge_e": 5.19, "shift_against_O_pm_per_MV_per_cm": 0.86, "shift_against_O_pm_per_percent_of_strain": -1.2}, "O": {"coordination": 3.1, "bond_A": 2.082, "bader_charge_e": -1.38, "mean_born_charge_e": -2.57}}, "largest_shear_stress_that_the_held_shape_leaves_GPa": 1.5, "anions'_mean_polar_shift_A": 0.228, "effective_polar_frequency_per_cm": 301, "ions'_part_of_the_permittivity_33": {"linear": 20.1, "between fields of ±1 MV/cm": 20.1}, "with_the_ions_clamped": {"e33_C_per_m2": 0.53, "C33_GPa": 463}, "ions'_part_of_e33_C_per_m2": {"linear": -2.25, "between strains of ±0.5%": -2.26}}}, "tetragonal (P4₂/nmc)": {"mean_static_permittivity": {"r²SCAN+rVV10": 32.8, "r²SCAN": 32.3, "PBEsol": 35.2, "LDA": 27.9, "HSE06": 31.1}, "static_permittivity's_principal_values": {"r²SCAN+rVV10": [18.5, 37.2, 42.6], "r²SCAN": [18.9, 36.2, 41.7], "PBEsol": [19.8, 40.3, 45.4], "LDA": [19.1, 29.3, 35.3], "HSE06": [19.0, 34.3, 40.0]}, "mean_optical_permittivity": {"r²SCAN+rVV10": 4.61, "r²SCAN": 4.59, "PBEsol": 5.01, "LDA": 5.05, "HSE06": 4.31}, "Hill_bulk_and_shear_moduli_GPa": {"r²SCAN+rVV10": [193, 67]}, "gap_eV": {"r²SCAN+rVV10": 5.01, "r²SCAN": 5.0, "PBEsol": 4.43, "LDA": 4.33, "HSE06": 6.17}, "lattice_constants_A": {"r²SCAN+rVV10": [5.201, 5.05, 5.047], "r²SCAN": [5.227, 5.061, 5.059], "PBEsol": [5.195, 5.05, 5.047], "LDA": [5.108, 5.015, 5.004], "HSE06": [5.226, 5.063, 5.06]}, "share_of_Hf_and_Zr_with_eight_bonds_of_those_that_vacancies_allow": {"r²SCAN+rVV10": 0.4, "r²SCAN": 0.33, "PBEsol": 0.4, "LDA": 0.47, "HSE06": 0.33}, "what_explains_them_in_r²SCAN+rVV10": {"volume_per_cation_site_A3": 33.14, "density_g_per_cm3": 10.076, "by_element": {"Si": {"coordination": 4.4, "bond_A": 1.694, "bader_charge_e": 3.31, "mean_born_charge_e": 3.86, "shift_against_O_pm_per_MV_per_cm": 0.83}, "Hf": {"coordination": 6.4, "bond_A": 2.121, "bader_charge_e": 2.74, "mean_born_charge_e": 5.2, "shift_against_O_pm_per_MV_per_cm": 1.55}, "O": {"coordination": 3.0, "bond_A": 2.067, "bader_charge_e": -1.39, "mean_born_charge_e": -2.56}}, "largest_shear_stress_that_the_held_shape_leaves_GPa": 1.4, "anions'_mean_tetragonal_shift_along_a_b_c_A": [0.32, 0.02, 0.01], "effective_polar_frequency_per_cm": 235, "ions'_part_of_the_permittivity_33": {"linear": 35.3, "between fields of ±1 MV/cm": 35.9}}}, "monoclinic (P2₁/c)": {"mean_static_permittivity": {"r²SCAN+rVV10": 17.2, "r²SCAN": 17.5, "PBEsol": 18.1, "LDA": 17.4, "HSE06": 16.9}, "static_permittivity's_principal_values": {"r²SCAN+rVV10": [14.3, 17.8, 19.4], "r²SCAN": [14.6, 18.2, 19.8], "PBEsol": [15.0, 18.7, 20.5], "LDA": [14.5, 17.9, 19.7], "HSE06": [14.3, 17.5, 19.0]}, "mean_optical_permittivity": {"r²SCAN+rVV10": 4.51, "r²SCAN": 4.48, "PBEsol": 4.88, "LDA": 4.91, "HSE06": 4.21}, "Hill_bulk_and_shear_moduli_GPa": {"r²SCAN+rVV10": [213, 98]}, "gap_eV": {"r²SCAN+rVV10": 4.24, "r²SCAN": 4.25, "PBEsol": 3.66, "LDA": 3.63, "HSE06": 5.41}, "lattice_constants_A": {"r²SCAN+rVV10": [5.274, 5.109, 5.125], "r²SCAN": [5.291, 5.125, 5.134], "PBEsol": [5.269, 5.105, 5.132], "LDA": [5.216, 5.056, 5.094], "HSE06": [5.292, 5.135, 5.131]}, "what_explains_them_in_r²SCAN+rVV10": {"angles_deg": [90.0, 90.0, 99.5], "volume_per_cation_site_A3": 34.05, "density_g_per_cm3": 9.807, "by_element": {"Si": {"coordination": 4.3, "bond_A": 1.714, "bader_charge_e": 3.29, "mean_born_charge_e": 4.1, "shift_against_O_pm_per_MV_per_cm": 0.25}, "Hf": {"coordination": 6.6, "bond_A": 2.121, "bader_charge_e": 2.72, "mean_born_charge_e": 5.12, "shift_against_O_pm_per_MV_per_cm": 0.52}, "O": {"coordination": 3.1, "bond_A": 2.074, "bader_charge_e": -1.38, "mean_born_charge_e": -2.53}}, "largest_shear_stress_that_the_held_shape_leaves_GPa": 0.9, "effective_polar_frequency_per_cm": 348, "ions'_part_of_the_permittivity_33": {"linear": 13.2, "between fields of ±1 MV/cm": 13.2}}}}, "changes": {"from": "HfO2 with Si on 6.25% of the cation sites, stress-free", "the polar phase's mean static permittivity": {"r²SCAN+rVV10": -1.1, "r²SCAN": -1.1, "PBEsol": -1.3, "LDA": -1.3, "HSE06": -1.8, "methods_agree_on_the_sign": "yes"}, "the polar phase's e33, in C/m²": {"r²SCAN+rVV10": 0.21, "r²SCAN": 0.16, "PBEsol": 0.2, "LDA": 0.08, "HSE06": 0.7, "methods_agree_on_the_sign": "yes"}, "the polar phase's d33 with its plane clamped, in pm/V": {"r²SCAN+rVV10": 0.44, "r²SCAN": -3.04, "PBEsol": 0.44, "LDA": 0.08, "HSE06": 2.21, "methods_agree_on_the_sign": "no"}, "the tetragonal phase's mean static permittivity": {"methods_agree_on_the_sign": "yes", "note": "In at least one method the other case's tetragonal cell is far from its pure phase and is stable only as it's held."}, "the monoclinic phase's mean static permittivity": {"r²SCAN+rVV10": 0.2, "r²SCAN": 0.2, "PBEsol": 0.1, "LDA": 0.1, "HSE06": 0.2, "methods_agree_on_the_sign": "too close to tell"}}, "r²SCAN+rVV10_structure_of_the_polar_phase": {"cell_A": [[10.462, 0.0, 0.0], [0.0, 9.99, 0.0], [0.0, 0.0, 10.063]], "fractional_positions": {"Si": "0.9693 0.0062 0.9901; 0.0240 0.7298 0.7159", "Hf": "0.9842 0.9840 0.5167; 0.0250 0.7649 0.2547; 0.9850 0.4972 0.9995; 0.9838 0.4851 0.4905; 0.0148 0.2617 0.7516; 0.0132 0.2470 0.2438; 0.7658 0.9912 0.7627; 0.7802 0.9940 0.2499; 0.7320 0.7552 0.9924; 0.7331 0.7579 0.5037; 0.7653 0.4975 0.7423; 0.7683 0.4935 0.2512; 0.7364 0.2648 0.0004; 0.7362 0.2532 0.5009; 0.4877 0.9976 0.0005; 0.4866 0.9903 0.5056; 0.5093 0.7605 0.7515; 0.5222 0.7599 0.2519; 0.4794 0.4931 0.0033; 0.4832 0.4908 0.4992; 0.5142 0.2615 0.7528; 0.5187 0.2600 0.2525; 0.2558 0.9941 0.7603; 0.2762 0.9920 0.2558; 0.2222 0.7635 0.9955; 0.2372 0.7603 0.5056; 0.2624 0.4930 0.7496; 0.2640 0.4917 0.2496; 0.2317 0.2539 0.0011; 0.2330 0.2547 0.4992", "O": "0.8559 0.8910 0.9127; 0.8954 0.8362 0.6540; 0.8709 0.8522 0.3837; 0.9342 0.9019 0.1354; 0.9336 0.6188 0.8050; 0.8142 0.5840 0.5609; 0.9362 0.5893 0.3159; 0.8193 0.5974 0.0713; 0.8643 0.3717 0.8711; 0.8840 0.3518 0.6216; 0.8644 0.3542 0.3720; 0.8862 0.3604 0.1215; 0.9339 0.1006 0.8406; 0.8185 0.0827 0.5835; 0.9346 0.0949 0.3437; 0.8267 0.1008 0.0734; 0.6088 0.8932 0.8756; 0.6362 0.8942 0.6305; 0.6205 0.8964 0.3791; 0.6569 0.8883 0.1277; 0.6799 0.6626 0.8161; 0.5638 0.6609 0.5717; 0.6856 0.6594 0.3250; 0.5659 0.6603 0.0698; 0.6125 0.3992 0.8751; 0.6339 0.3941 0.6254; 0.6173 0.3930 0.3775; 0.6352 0.3978 0.1259; 0.6815 0.1607 0.8255; 0.5675 0.1603 0.5739; 0.6881 0.1594 0.3207; 0.5725 0.1614 0.0748; 0.3582 0.8593 0.8786; 0.3803 0.8574 0.6302; 0.3716 0.8513 0.3804; 0.4076 0.8686 0.1298; 0.4226 0.5954 0.8242; 0.3164 0.5900 0.5730; 0.4349 0.5885 0.3178; 0.3111 0.5936 0.0705; 0.3621 0.3578 0.8776; 0.3813 0.3561 0.6279; 0.3647 0.3566 0.3774; 0.3844 0.3558 0.1274; 0.4287 0.0932 0.8227; 0.3120 0.0848 0.5731; 0.4389 0.0935 0.3300; 0.3198 0.0935 0.0753; 0.1037 0.9244 0.9170; 0.1235 0.8747 0.6523; 0.1212 0.8983 0.3941; 0.1726 0.8605 0.1574; 0.1621 0.6761 0.8042; 0.0607 0.6568 0.5710; 0.1824 0.6524 0.3363; 0.0640 0.6596 0.0741; 0.1130 0.4039 0.8712; 0.1327 0.3945 0.6206; 0.1131 0.3861 0.3699; 0.1321 0.3885 0.1208; 0.1840 0.1706 0.8189; 0.0697 0.1518 0.5816; 0.1844 0.1590 0.3180; 0.0616 0.1384 0.0667"}}, "notes_on_the_results": {"doubts": ["The polar phase's softest strain has a modulus of 59 GPa in r²SCAN+rVV10, 11 GPa in r²SCAN, 58 GPa in PBEsol, 75 GPa in LDA and 36 GPa in HSE06, so the constants d that involve it are uncertain.", "In every method the tetragonal cell has distorted with the cell's own period, and only 33 to 47% of the Hf and Zr that could have eight bonds keep them. That can halve its permittivity."]}, "run_times": ["one phase's search with PET-MAD, and its r²SCAN+rVV10 relaxations in our DFT code, 3 runs (96 atoms): 382 to 775 s each on 4 vCPUs (AMD EPYC).", "one phase's search with PET-MAD, and its r²SCAN+rVV10 relaxations in our DFT code, 3 runs (96 atoms): 309 to 1,224 s each on 8 vCPUs (AMD EPYC).", "r²SCAN+rVV10 relaxations and responses to fields and strains, for 3 phases, in our DFT code (96 atoms): 2,869 s on 16 vCPUs (AMD EPYC).", "the phases relaxed again in r²SCAN, in our DFT code, with steps from PET-MAD (96 atoms): 237 s on 8 vCPUs (AMD EPYC).", "r²SCAN relaxations and responses to fields and strains, for 3 phases, in our DFT code (96 atoms): 1,594 s on 16 vCPUs (AMD EPYC).", "the phases relaxed again in PBEsol, in our DFT code, with steps from PET-MAD (96 atoms): 483 s on 8 vCPUs (AMD EPYC).", "PBEsol relaxations and responses to fields and strains, for 3 phases, in our DFT code (96 atoms): 1,476 s on 16 vCPUs (Intel Xeon).", "the phases relaxed again in LDA, in our DFT code, with steps from PET-MAD (96 atoms): 478 s on 8 vCPUs (AMD EPYC).", "LDA relaxations and responses to fields and strains, for 3 phases, in our DFT code (96 atoms): 1,555 s on 16 vCPUs (AMD EPYC).", "HSE06 relaxations and responses to fields and strains, for 3 phases, in our DFT code (96 atoms): 471 s on one H200."]}